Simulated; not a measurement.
{"formula": "V2CrRh9", "space_group": "P4/mmm", "property": "orbital make-up of the electronic states", "method": {"name": "r²SCAN, with Löwdin's projections of the states", "program": "our DFT code", "known_error": "In our tests on 61 crystals, our DFT code and VASP agreed within 0.05 eV on a centre and 1 point on a share nine times in ten, but another choice of orbitals often changes a share by 10 to 60% of itself, and typically moves a centre by 0.1 eV, or by 0.3 for an early metal's d and 0.7 for a metal's p."}, "notes": ["Our DFT code projects the states on free atoms' orbitals, made orthogonal by Löwdin's method, and our own script averages over energy, so counts and shares are approximate.", "A shell's centre is the mean energy of the middle 80% of its filled states, over all its element's atoms, and its marks are the means around their 10% and 90% points. Its count includes its share of the bonds, so a formally empty shell has one too.", "Energies are from the Fermi level, and states are counted down to −12 eV, or −17 for V 3d and Cr 3d. A shell may have gaps between its marks, so its centre is a mean and needn't be a level. Weight in a distant band can pull a mark far out, and the centre too.", "Densities of states are of both spins, and are converged to about 5%, except beside narrow peaks and in dips. Those at the Fermi level are averaged over about 0.1 eV, so beside a steep edge they take in its tail.", "The rest of the states lies in shells that aren't named, such as most elements' outer s, or in no orbital, as between the atoms. Most metals' empty p shells aren't projected on, so their neighbours' counts and shares take in part of that weight.", "The remaining notes are on the crystal's structure and ground state.", "r²SCAN puts the magnetic metals Cr, Fe and Co too low in energy beside many of their compounds, so one that has been made can seem unstable, most of all where that element is among its competing phases.", "r²SCAN can give a metal moments that are too large, or that the real one lacks, and can choose the wrong order."], "caution": "The crystal's structure or ground state is in some doubt; see the notes after the results.", "structure": {"cell": {"a": 3.779, "c": 11.328}, "sites": [["V", "2g", 0, 0, 0.3318], ["Cr", "1a", 0, 0, 0], ["Rh", "1c", 0.5, 0.5, 0], ["Rh", "2e", 0, 0.5, 0.5], ["Rh", "2h", 0.5, 0.5, 0.3344], ["Rh", "4i", 0, 0.5, 0.1692]], "relaxed_in": "r²SCAN", "starting_structure": "a calculated one from the Alexandria database"}, "values": {"filled_shells": {"V 3d": {"electrons_per_atom": 3.7, "centre_eV": -2.37, "lower_mark_eV": -5.1, "upper_mark_eV": -0.4}, "Cr 3d": {"electrons_per_atom": 4.9, "centre_eV": -2.17, "lower_mark_eV": -4.8, "upper_mark_eV": -0.4}, "Rh 4d": {"electrons_per_atom": 8.2, "centre_eV": -3.13, "lower_mark_eV": -5.3, "upper_mark_eV": -0.9}}, "states_at_the_fermi_level_per_eV_per_atom": 0.8, "mean_states_per_eV_per_atom_in_ranges_from_the_fermi_level": {"−1.5 to 0 eV": 1.18, "−0.3 to 0 eV": 0.81, "0 to 0.3 eV": 0.77, "0 to 1.5 eV": 1.15}, "shares_at_the_fermi_level_percent": {"Rh 4d": 60, "V 3d": 16, "Cr 3d": 14, "the rest": 10}, "states_at_the_fermi_level_per_eV_per_atom_of_its_element": {"V 3d": 0.77, "Cr 3d": 1.36, "Rh 4d": 0.64}}, "ground_state": {"method": "r²SCAN", "program": "our DFT code", "energy_above_hull_meV_per_atom": 14, "magnetic_order": "ferromagnetic", "kind_of_order_is_decided_in_this_method": false}, "notes_on_the_results": {"notes": ["Within 1.5 eV of the Fermi level the density of states, per eV and atom and averaged over about 0.1 eV, is highest (1.71) at +1.05 eV. Within 1.5 eV of the Fermi level it is lowest (0.74) at +0.25 eV.", "The remaining notes are on the crystal's structure and ground state.", "The magnetic order is undecided, since the lowest states are too close to rank with confidence."]}, "run_times": {"this_property": ["Our DFT code, r²SCAN single point with density of states (12 atoms, 324 k-points, 1,734-point k-mesh for the density of states, spin-polarised): 41 s on 16 vCPUs (AMD EPYC)."]}}